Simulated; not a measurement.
{"formula": "TiTaS4", "space_group": "C2/m", "property": "orbital make-up of the electronic states", "method": {"name": "r²SCAN+rVV10, with Löwdin's projections of the states", "program": "our DFT code", "known_error": "In our tests on 61 crystals, our DFT code and VASP agreed within 0.05 eV on a centre and 1 point on a share nine times in ten, but another choice of orbitals often changes a share by 10 to 60% of itself, and typically moves a centre by 0.1 eV, or by 0.3 for an early metal's d and 0.7 for a metal's p."}, "notes": ["Our DFT code projects the states on free atoms' orbitals, made orthogonal by Löwdin's method, and our own script averages over energy, so counts and shares are approximate.", "A shell's centre is the mean energy of the middle 80% of its filled states, over all its element's atoms, and its marks are the means around their 10% and 90% points. Its count includes its share of the bonds, so a formally empty shell has one too.", "Energies are from the Fermi level, and states are counted down to −17 eV. A shell may have gaps between its marks, so its centre is a mean and needn't be a level. Weight in a distant band can pull a mark far out, and the centre too.", "Densities of states are of both spins, and are converged to about 5%, except beside narrow peaks and in dips. Those at the Fermi level are averaged over about 0.1 eV, so beside a steep edge they take in its tail.", "The rest of the states lies in shells that aren't named, such as most elements' outer s, or in no orbital, as between the atoms. Most metals' empty p shells aren't projected on, so their neighbours' counts and shares take in part of that weight.", "These states are calculated without spin–orbit coupling, which would split Ta 5d."], "values": {"filled_shells": {"Ti 3d": {"electrons_per_atom": 2.7, "centre_eV": -3.55, "lower_mark_eV": null, "upper_mark_eV": -0.8}, "Ta 5d": {"electrons_per_atom": 3.7, "centre_eV": null, "lower_mark_eV": null, "upper_mark_eV": -1.1}, "S 3p": {"electrons_per_atom": 4.5, "centre_eV": -3.75, "lower_mark_eV": -5.7, "upper_mark_eV": -1.9}}, "states_at_the_fermi_level_per_eV_per_atom": 0.37, "mean_states_per_eV_per_atom_in_ranges_from_the_fermi_level": {"−1.5 to 0 eV": 0.19, "−0.3 to 0 eV": 0.36, "0 to 0.3 eV": 0.49, "0 to 1.5 eV": 0.62}, "shares_at_the_fermi_level_percent": {"Ti 3d": 37, "Ta 5d": 34, "S 3p": 23, "the rest": 6}, "states_at_the_fermi_level_per_eV_per_atom_of_its_element": {"Ti 3d": 0.83, "Ta 5d": 0.77, "S 3p": 0.13}}, "structure": {"cell": {"a": 13.116, "b": 3.383, "c": 5.869, "beta": 116.69}, "sites": [["Ti", "2a", 0, 0, 0], ["Ta", "2d", 0, 0.5, 0.5], ["S", "4i", 0.1264, 0, 0.4573], ["S", "4i", 0.376, 0, 0.0407]], "relaxed_in": "r²SCAN+rVV10", "starting_structure": "a calculated one from the Alexandria database"}, "ground_state": {"method": "r²SCAN+rVV10", "program": "our DFT code", "energy_above_hull_meV_per_atom": 1, "magnetic_order": "none"}, "notes_on_the_results": {"notes": ["Part of Ta 5d lies far down, among the s bands, which pull its lower mark down to −11.0 eV, and can pull its centre too, which comes out at −4.54 eV, so neither is given as a value.", "Part of Ti 3d lies far down, among the s bands, which pull its lower mark down to −8.4 eV, so that isn't given as a value.", "Within 1.5 eV of the Fermi level the density of states, per eV and atom and averaged over about 0.1 eV, is highest (0.86) at the upper end of that range. Within 1.5 eV of the Fermi level it is lowest (0.031) at −0.75 eV."]}, "run_times": {"this_property": ["Our DFT code, r²SCAN+rVV10 single point with density of states (6 atoms, 847 k-points, 5,200-point k-mesh for the density of states): 33 s on 16 vCPUs (AMD EPYC)."]}}